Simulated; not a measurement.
{"formula": "CuTaS2", "space_group": "P6_3/mmc", "property": "electric field gradients and quadrupole couplings", "method": {"name": "r²SCAN", "program": "dft", "known_error": "In our tests on 74 crystals, 83 quadrupole couplings of various elements lay typically 10% from the measured ones, and within 25% four times in five, though small ones can be far off."}, "notes": ["The gradients are for atoms at rest. Vzz is the tensor's principal value of largest size. A coupling is the size of eQVzz/h, for the isotope's tabulated quadrupole moment Q (Stone, IAEA, INDC(NDS)-0833, 2021).", "Spin–orbit coupling is left out, which can move the gradients at and beside Ta. In our tests it moved some heavy elements' by next to nothing, and Bi's in Bi₂Se₃ by over half.", "The remaining notes are on the crystal's structure and ground state.", "r²SCAN puts Cu's and Ag's filled d levels too high, so such a compound's gap is typically 0.6 to 1.1 eV too narrow, and can close."], "caution": "Some of these results are doubtful; see the notes after them.", "structure": {"cell": {"a": 3.328, "c": 14.78}, "sites": [["Cu", "2a", 0, 0, 0], ["Ta", "2c", "1/3", "2/3", 0.25], ["S", "4e", 0, 0, 0.1452]], "relaxed_in": "r²SCAN", "starting_structure": "a guess, made by putting other elements into a known structure and scaling its cell"}, "values": {"sites": {"Cu": {"Vzz_1e21_V_per_m2": -9.08, "asymmetry": 0.0, "Vzz_axis": "along c (towards a neighbouring S)", "isotope": "63Cu", "quadrupole_coupling_size_MHz": 48.3, "highest_NQR_line_MHz": 24.1}, "Ta": {"Vzz_1e21_V_per_m2": -10.9, "asymmetry": 0.0, "isotope": "181Ta", "quadrupole_coupling_size_MHz": 837, "highest_NQR_line_MHz": 179}, "S": {"Vzz_1e21_V_per_m2": 2.97, "asymmetry": 0.0, "isotope": "33S", "quadrupole_coupling_size_MHz": 4.98, "highest_NQR_line_MHz": 2.49}}}, "ground_state": {"method": "r²SCAN", "program": "dft", "energy_above_hull_meV_per_atom": 95, "magnetic_order": "none"}, "notes_on_the_results": {"notes": ["By Löwdin's projections, Cu's d orbitals hold 9.78 electrons, and dxy + dx²−y² − (dxz + dyz)/2 − dz² is +0.17, with z along the axis of Vzz. These counts move charge from anions to cations, so they compare only between sites with like neighbours, and to about 0.03 electron. A positive imbalance makes Vzz more positive, but uneven p orbitals, which aren't counted, often outweigh it.", "At Ta and S, a coarser mesh of k-points may change the gradient by up to a quarter, or by 0.04 × 10²¹ V/m² where it is small.", "The remaining notes are on the crystal's structure and ground state.", "Another structure of this formula, one from the Materials Project in space group P6_3mc, lies 43 meV per atom below the crystal."]}, "run_times": {"this_property": ["r²SCAN single point with electric field gradients (8 atoms, 3,750 k-points): 12 s on 16 vCPUs (Intel Xeon).", "r²SCAN single point with electric field gradients (8 atoms, 1,805 k-points): 10 s on 4 vCPUs (AMD EPYC).", "r²SCAN single point (8 atoms, 900 k-points): 13 s on 4 vCPUs (AMD EPYC).", "Together these used 4.7 vCPU-minutes."]}}